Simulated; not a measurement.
{"formula": "La3Pd2Al4", "space_group": "C2/m", "property": "electric field gradients and quadrupole couplings", "method": {"name": "r²SCAN", "program": "our DFT code", "known_error": "In our tests on 74 crystals, 83 quadrupole couplings of various elements lay typically 10% from the measured ones, and within 25% four times in five, though small ones can be far off."}, "notes": ["The gradients are for atoms at rest. Vzz is the tensor's principal value of largest size. A coupling is the size of eQVzz/h, for the isotope's tabulated quadrupole moment Q (Stone, IAEA, INDC(NDS)-0833, 2021). A site's number counts its element's sites in the structure's order.", "The gradient at Pd is what is left of large parts that cancel. In our repeats of gradients over 0.3 × 10²¹ V/m² that passed our other checks, our DFT code's and VASP's sizes differed by over a quarter at 3 of 36 sites of Pd and 12 of 55 of Pt."], "caution": "Some of these results are doubtful; see the notes after them.", "values": {"sites": {"La1": {"Vzz_1e21_V_per_m2": -6.16, "asymmetry": 0.81, "isotope": "139La", "quadrupole_coupling_size_MHz": 30.7, "highest_NQR_line_MHz": 6.11}, "La2": {"Vzz_1e21_V_per_m2": 7.94, "asymmetry": 0.84, "isotope": "139La", "quadrupole_coupling_size_MHz": 39.6, "highest_NQR_line_MHz": 7.84}, "Pd": {"Vzz_1e21_V_per_m2": 18.8, "asymmetry": 0.15, "isotope": "105Pd", "quadrupole_coupling_size_MHz": 301, "highest_NQR_line_MHz": 89.8}, "Al1": {"Vzz_1e21_V_per_m2": 1.38, "asymmetry": 0.08, "Vzz_axis": "at 86° to its shortest bond (to Pd)", "isotope": "27Al", "quadrupole_coupling_size_MHz": 4.89, "highest_NQR_line_MHz": 1.46}, "Al2": {"Vzz_1e21_V_per_m2": 2.09, "asymmetry": 0.27, "Vzz_axis": "at 83° to its shortest bond (to Pd)", "isotope": "27Al", "quadrupole_coupling_size_MHz": 7.4, "highest_NQR_line_MHz": 2.19}}}, "structure": {"cell": {"a": 11.413, "b": 4.51, "c": 8.846, "beta": 111.87}, "sites": [["La", "2a", 0, 0, 0], ["La", "4i", 0.3179, 0, 0.3599], ["Pd", "4i", 0.4014, 0, 0.7326], ["Al", "4i", 0.0145, 0, 0.3531], ["Al", "4i", 0.2551, 0, 0.9149]], "relaxed_in": "r²SCAN", "starting_structure": "a calculated one from the Alexandria database"}, "ground_state": {"method": "r²SCAN", "program": "our DFT code", "energy_above_hull_meV_per_atom": 50, "magnetic_order": "none"}, "notes_on_the_results": {"notes": ["By Löwdin's projections, Al1's p orbital along the axis of Vzz holds 0.71 electrons, and the two across it 0.80 each on average; Al2's p orbital along the axis of Vzz holds 0.67 electrons, and the two across it 0.80 each on average. These counts move charge from anions to cations, so they compare only between sites with like neighbours, and to about 0.03 electron. In our tests an imbalance of under 0.2 electron followed the gradient poorly.", "At La1, La2 and Pd, a coarser mesh of k-points may change the gradient by up to a quarter, or by 0.04 × 10²¹ V/m² where it is small.", "Where the asymmetry is near 1, Vzz's sign and axis say little."]}, "run_times": {"this_property": ["Our DFT code, r²SCAN single point with electric field gradients, 2 runs (9 atoms): 15 s (972 k-points) and 27 s (1,944 k-points) on 16 vCPUs (AMD EPYC).", "Our DFT code, r²SCAN single point (9 atoms, 480 k-points): 13 s on 16 vCPUs (AMD EPYC).", "Together these used 15 vCPU-minutes."]}}